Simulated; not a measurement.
{"formula": "Cr2Rh8Pt", "space_group": "C2/m", "property": "altermagnetism and spin splitting", "method": {"name": "r²SCAN", "program": "dft", "known_error": "Its classing of a given order agreed with a second analysis for all 137 antiferromagnets in our tests, so it is as sure as the calculated order and structure."}, "notes": ["In the calculated order, spins are opposed in all of the Cr–Cr pairs at 2.73 Å and in none at 3.81 Å. The real crystal's pattern can be another.", "The values leave out spin–orbit coupling.", "The remaining notes are on the crystal's structure and ground state.", "r²SCAN puts the magnetic metals Cr, Fe and Co too low in energy beside many of their compounds, so one that has been made can seem unstable, most of all where that element is among its competing phases.", "r²SCAN can give a metal moments that are too large, or that the real one lacks, and can choose the wrong order."], "structure": {"cell": {"a": 13.678, "b": 3.81, "c": 6.02, "beta": 105.51}, "sites": [["Cr", "4i", 0.2724, 0, 0.3587], ["Rh", "4i", 0.0954, 0, 0.4557], ["Rh", "4i", 0.1824, 0, 0.9077], ["Rh", "4i", 0.359, 0, 0.8087], ["Rh", "4i", 0.4522, 0, 0.2774], ["Pt", "2a", 0, 0, 0]], "relaxed_in": "r²SCAN", "starting_structure": "a calculated one from the Alexandria database"}, "values": {"is_altermagnet": false, "largest_spin_moment_within_a_sphere_μB": 2.58}, "ground_state": {"method": "r²SCAN", "program": "dft", "energy_above_hull_meV_per_atom": 49, "magnetic_order": "antiferromagnetic"}, "notes_on_the_results": {"notes": ["It isn't an altermagnet, since an inversion takes one spin's atoms to the other's, which makes the two spins' bands the same at every k-point. None of the orders that were searched is one."]}}